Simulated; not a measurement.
{"series": "Ta in place of Al at the grain boundaries of RuAl (CsCl type)", "what_changes": "the boundary", "about": "These values are gathered from the members' own records, and the series may have further members that aren't given here. A pair of members is compared in the methods that have both. The methods disagree on it if two put it in opposite orders, each by more than any stated margin, and it's otherwise too close to tell if one is within that margin. Signs are counted likewise. A percentage is null where the mean size is within the margin. Agreement between methods doesn't show that they're right.", "quantities": [{"quantity": "segregation energy, in eV: the guest's lowest form at the boundary less its lowest in the bulk, so negative where it's bound", "methods_and_checks": ["r²SCAN relaxations, from a learned potential's search, with the other methods as single points on those structures, scaled to their own lattices. They're at 0 K, with one guest in a small periodic cell. A guest is kept to its named sort of site, in the bulk too, though it may prefer another. In our tests on 6 cases in conducting compounds, twice the area moved the lowest segregation energy by 0.03 eV on average (3% of the mean size, and at most 0.05 eV), and the change in the work of separation by 0.02 eV on average (2% of the mean size, and at most 0.03 eV). Harder searches on other potentials found a form over 0.05 eV lower, in the bulk or at the boundary, in 1 of 20 random cases, and on the faces in 1 of 20. The wider cells were of NiAl, RuAl and TiN, the searches were in those, ZrN and TaN, and neither had a silicide or an antisite. Too few measurements could be compared to pass or fail our segregation energies in conducting compounds. Against the only one, a loosely measured free energy in NiAl, r²SCAN bound the guest too strongly, by 438% of the measured size."], "members": [{"member": "Σ3 (112)[1-10] symmetric tilt boundary", "note": "In r²SCAN, at the boundary, the cell without the guest is magnetic, which may be an artefact.", "r²SCAN": -0.13, "PBEsol": -0.2, "RPBE": -0.15}, {"member": "Σ5 (310)[001] symmetric tilt boundary", "r²SCAN": 0.32, "PBEsol": 0.29, "RPBE": 0.28}, {"member": "Σ3 (111)[1-10] symmetric tilt boundary", "r²SCAN": 0.62, "PBEsol": 0.56, "RPBE": 0.55}], "agreement": {"margin": 0.05, "all methods": {"on_each_member's_sign": {"agree": 3, "disagree": 0}, "on_each_pair's_order": {"agree": 3, "disagree": 0}}, "PBEsol against r²SCAN": {"on_each_member's_sign": {"agree": 3, "disagree": 0}, "on_each_pair's_order": {"agree": 3, "disagree": 0}, "mean_difference": -0.0533, "mean_absolute_difference_as_percent_of_the_mean_size": 15.0, "mean_absolute_difference_in_changes_between_members_as_percent_of_their_mean_size": 5.3}, "RPBE against r²SCAN": {"on_each_member's_sign": {"agree": 3, "disagree": 0}, "on_each_pair's_order": {"agree": 3, "disagree": 0}, "mean_difference": -0.0433, "mean_absolute_difference_as_percent_of_the_mean_size": 12.1, "mean_absolute_difference_in_changes_between_members_as_percent_of_their_mean_size": 6.7}}}, {"quantity": "change in the ideal work of separation, in eV for each guest, when the boundary is parted into two free faces, with the guest in its lowest form on or just under either face", "methods_and_checks": ["r²SCAN relaxations, from a learned potential's search, with the other methods as single points on those structures, scaled to their own lattices. They're at 0 K, with one guest in a small periodic cell. A guest is kept to its named sort of site, in the bulk too, though it may prefer another. In our tests on 6 cases in conducting compounds, twice the area moved the lowest segregation energy by 0.03 eV on average (3% of the mean size, and at most 0.05 eV), and the change in the work of separation by 0.02 eV on average (2% of the mean size, and at most 0.03 eV). Harder searches on other potentials found a form over 0.05 eV lower, in the bulk or at the boundary, in 1 of 20 random cases, and on the faces in 1 of 20. The wider cells were of NiAl, RuAl and TiN, the searches were in those, ZrN and TaN, and neither had a silicide or an antisite. Too few measurements could be compared to pass or fail our changes to cohesion in conducting compounds. r²SCAN had the right sign for 0 of 2 guests that mechanical tests find to strengthen NiAl's boundaries, or for 2 of 2 with the guest left where the cut finds it. No other compound was checked."], "members": [{"member": "Σ3 (112)[1-10] symmetric tilt boundary", "note": "In r²SCAN, at the boundary, the cell without the guest is magnetic, which may be an artefact. In r²SCAN, on the faces, the cell without the guest is magnetic, which may be an artefact.", "r²SCAN": 0.13, "PBEsol": 0.19, "RPBE": 0.13}, {"member": "Σ5 (310)[001] symmetric tilt boundary", "note": "In r²SCAN, PBEsol and RPBE, on the faces, the cell without the guest is magnetic, and the guest can change its moments.", "r²SCAN": -0.13, "PBEsol": -0.12, "RPBE": -0.11}, {"member": "Σ3 (111)[1-10] symmetric tilt boundary", "note": "In r²SCAN, PBEsol and RPBE, on the faces, the cell without the guest is magnetic, and the guest can change its moments. So its faces are metastable, and the value of a guest that disturbs them is unsure by up to about 0.8 eV. ", "r²SCAN": -0.54, "PBEsol": -0.69, "RPBE": -0.62}], "agreement": {"margin": 0.05, "all methods": {"on_each_member's_sign": {"agree": 3, "disagree": 0}, "on_each_pair's_order": {"agree": 3, "disagree": 0}}, "PBEsol against r²SCAN": {"on_each_member's_sign": {"agree": 3, "disagree": 0}, "on_each_pair's_order": {"agree": 3, "disagree": 0}, "mean_difference": -0.0267, "mean_absolute_difference_as_percent_of_the_mean_size": 27.5, "mean_absolute_difference_in_changes_between_members_as_percent_of_their_mean_size": 31.3}, "RPBE against r²SCAN": {"on_each_member's_sign": {"agree": 3, "disagree": 0}, "on_each_pair's_order": {"agree": 3, "disagree": 0}, "mean_difference": -0.02, "mean_absolute_difference_as_percent_of_the_mean_size": 12.5, "mean_absolute_difference_in_changes_between_members_as_percent_of_their_mean_size": 14.9}}}]}